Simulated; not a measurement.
{"material": "amorphous C₅₆B₂₉N₁₅ at 2.857 g/cm³", "nominal_atomic_percent": {"B": 29.0, "C": 56.0, "N": 15.0}, "how_its_cells_were_made": "Learned potentials (NEPs) cooled 6 melts of about 100 atoms (starting temperature 4700 to 4800 K) at 10 to 11 K/ps, at the stated density. Of several coolings of each, the amorphous one of lowest energy was annealed by the learned potential PET-MAD. The amorphous ones were 2 from NEP89. VASP, in r²SCAN+rVV10 without spin, then relaxed each glass's atoms at 0 K. Springs hindered gas molecules from forming while it was hot. The density is an input. So fast a quench leaves far more dangling bonds than a real film has, and the composition may really crystallise or unmix.", "cell": "Number 2 of 2. One cell's values scatter about the glass's.", "atoms_in_the_cell": {"B": 29, "C": 56, "N": 15}, "structure": {"method": "A learned potential's quench, last relaxed in r²SCAN+rVV10 by our DFT code.", "cubic_cell_side_angstrom": 8.859, "positions_angstrom": {"B": [[8.53, 7.79, 8.39], [5.78, 4.38, 0.04], [8.47, 4.35, 7.04], [6.45, 7.92, 3.43], [1.7, 4.43, 3.95], [6.17, 0.45, 5.73], [8.18, 2.66, 5.31], [7.81, 6.95, 6.51], [1.92, 8.64, 1.38], [4.43, 2.89, 7.52], [3.91, 4.04, 5.25], [3.88, 1.13, 4.61], [5.3, 6.07, 1.92], [2.76, 6.93, 3.18], [3.25, 4.21, 0.77], [7.1, 0.68, 1.38], [6.24, 4.08, 6.22], [4.92, 2.11, 0.82], [8.15, 4.77, 0.13], [6.96, 1.45, 3.52], [8.38, 5.32, 3.28], [7.09, 2.97, 1.49], [1.09, 5.64, 1.87], [2.97, 6.16, 5.54], [5.73, 2.36, 5.5], [2.59, 1.1, 0.62], [6.81, 1.93, 7.82], [3.81, 0.14, 2.26], [7.61, 5.64, 5.06]], "C": [[2.84, 3.25, 2.99], [5.67, 8.54, 7.93], [6.38, 6.67, 5.79], [2.28, 5.48, 2.87], [0.26, 0.53, 6.45], [8.44, 3.09, 3.83], [3.4, 4.46, 2.37], [1.68, 0.13, 6.59], [6.0, 7.63, 0.08], [6.72, 0.39, 7.21], [3.53, 4.02, 6.83], [4.01, 5.36, 6.32], [8.27, 2.46, 7.86], [0.17, 6.55, 5.33], [8.59, 0.87, 1.07], [5.03, 6.75, 0.59], [1.26, 1.38, 2.92], [1.49, 1.16, 4.26], [3.96, 1.3, 6.99], [6.9, 5.41, 3.59], [4.33, 8.83, 7.66], [1.39, 5.85, 5.81], [3.8, 6.72, 8.78], [4.52, 7.91, 4.43], [0.78, 4.73, 0.64], [8.06, 8.5, 7.11], [0.18, 2.06, 6.62], [6.53, 6.57, 2.66], [1.11, 4.74, 6.65], [7.55, 2.65, 2.88], [3.4, 7.83, 7.97], [6.18, 5.25, 7.65], [2.77, 3.31, 4.45], [0.43, 7.77, 4.45], [2.04, 7.95, 7.59], [2.55, 1.86, 4.96], [5.68, 4.57, 3.7], [7.59, 6.85, 1.7], [7.38, 7.52, 0.54], [0.63, 0.23, 2.16], [5.88, 7.83, 4.96], [2.12, 3.81, 6.9], [0.19, 1.76, 0.1], [5.47, 5.77, 6.56], [8.85, 6.58, 2.39], [0.91, 0.1, 5.13], [4.74, 4.92, 2.75], [0.29, 7.86, 3.08], [2.94, 5.64, 0.11], [2.51, 1.42, 6.47], [1.65, 2.43, 7.17], [1.82, 3.36, 0.81], [1.1, 7.18, 8.37], [1.59, 5.89, 0.01], [1.92, 2.57, 2.24], [1.62, 2.16, 8.72]], "N": [[5.38, 3.78, 4.9], [3.95, 1.15, 1.21], [2.9, 7.9, 2.12], [6.69, 0.29, 2.76], [0.33, 4.2, 3.63], [7.64, 4.18, 5.8], [6.92, 1.61, 4.98], [4.76, 1.23, 5.73], [7.62, 5.55, 7.73], [4.3, 0.24, 3.62], [6.35, 1.82, 0.72], [5.87, 2.84, 6.96], [3.44, 7.11, 4.49], [6.98, 4.2, 0.78], [4.57, 3.43, 0.21]]}}, "density": {"method": "It's an input.", "g_per_cm3": 2.86}, "pressure": {"method": "The static pressure at that density, in r²SCAN+rVV10 by our DFT code.", "known_error": "It was within 1.5 GPa of VASP's in 19 films. It depends on the quench, and isn't a prediction of a deposited film's stress.", "gpa": 6.2}, "thermal_conductivity": {"method": "Calculated by the harmonic theory of Allen and Feldman, in r²SCAN+rVV10 without spin, by our plane-wave PAW DFT code. That relaxed the cell's atoms again at its volume, to 0.003 eV/Å, and found its force constants by perturbation theory, at 500 eV and the k-point (¼, ¼, ¼). They were interpolated to 4×4×4 wavevectors, with the long-ranged forces of the Born charges. A mode's diffusivity sums its couplings to the others by the heat flux, and we gave that sum's delta function a Gaussian's standard deviation of 2.6 meV, which is four spacings of the lower half of the modes. The modes have Bose–Einstein statistics, and the structure is frozen at every temperature. Anharmonicity, the long free paths of sound waves, any electrons' heat and a film's interfaces are left out.", "known_error": "It failed its check, and can read far too low. For 17 films of silicon nitride, silicon and carbon at room temperature, it gave a median 0.7 of the measured value, and 0.4 to 1.0 for eight in ten. It told them apart no better than one constant does. Hydrogenated silicon came out at a third of the measured value, and a bulk diamond-like carbon at under a tenth. Three carbon films read 0.8 to 1.5 at room temperature, and 0.4 to 0.9 at 100 K.", "cautions": ["Some of these results are doubtful; see the notes after them."], "at_300_k_w_per_m_k": 2.13, "along_x_y_and_z_at_300_k_w_per_m_k": [2.46, 2.05, 1.88], "by_temperature_w_per_m_k": {"100 K": 0.476, "150 K": 0.914, "200 K": 1.37, "250 K": 1.78, "300 K": 2.13, "400 K": 2.65, "500 K": 2.99, "600 K": 3.22}, "notes_on_the_results": {"cautions": ["In this cell, halving or doubling the Gaussian changes the value at 100 K by 29%."]}}, "dielectric_response": {"method": "Perturbation theory in r²SCAN+rVV10 by our DFT code, on a shifted 2×2×2 mesh, with the ions' part from the harmonic modes at Γ. One soft mode can dominate that part in a cell.", "known_error": "These weren't checked against measurements, and defect levels in a quenched cell's gap can inflate them. In 16 cells the electronic constant was a median 7% above that of a method in VASP, and the static one 11%.", "electronic_dielectric_constant": 11.2, "static_dielectric_constant": 17.1, "mean_born_charges_e": {"B": 1.85, "C": -0.36, "N": -2.23}}, "notes_on_the_results": {"remarks": ["4 of the 6 melts ended with crystallites or stacked layers, and are left out."]}, "run_times": ["r²SCAN+rVV10 relaxation, perturbation theory with a field and Allen–Feldman sums in our DFT code (100 atoms): 345 s on 16 vCPUs (AMD EPYC)."]}